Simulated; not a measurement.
{"step": "SiH3N(CH3)2* → SiH2N(CH3)2* + H*", "covered_by": "PF3*, 5 in the cell, or 4.3 a nm²", "face": "CoSi(100)", "about": "Part of a network of reactions for the thermal atomic layer deposition of CoSi on itself. The slab was cut from the crystal at rev-vdW-DF2's lattice (a = 4.419 Å), and is 7.5 Å thick, with its lowest 50% of atoms held and Co and Si outermost. In rev-vdW-DF2 it had the lowest surface energy, by only 1 to 3%, of 29 endings of 6 low-index faces that aren't polar, each in its smallest cell, at chemical potentials midway between those of the film's equilibria with its two neighbouring solids. In rev-vdW-DF2's tests of this slab with Cl, CO and an adatom, a finer k-mesh than the energies' moved an energy of adsorption by up to 0.008 eV (0.5%), a wider cell (where the site was the same) by 0.005 eV (0.3%), and more held layers by 0.01 eV (0.7%), where the percentages are of those energies' mean size. The clean slab has no moment in rev-vdW-DF2, but r²SCAN+rVV10 has a magnetic state that is 20 meV an atom lower, which isn't used.", "method": "Plane-wave PAW DFT in our DFT code. rev-vdW-DF2 made the structures and vibrations, from starts that learned potentials proposed, and r²SCAN+rVV10, optB88-vdW and RPBE are single points on those structures. optB88-vdW is close kin to rev-vdW-DF2, so their agreement shows little. RPBE has no dispersion, so it binds large fragments too weakly, to the slab and to each other. A star marks what is adsorbed. Energies are electronic, with no zero-point energy unless they say so. PET-MAD ran with D3 dispersion. The slab is Co48Si48, with its lowest 48 atoms held, in a cell of 1.17 nm² by 25 Å, with a dipole correction. Its k-mesh is 2×2 shifted for structures and 3×3 for energies, which are extrapolated from a Gaussian smearing of 0.2 eV. Each energy had a search for lower electronic states. rev-vdW-DF2's also tested for a magnet, and the other methods have spin only where it found one. In a bond or a structure the slab's atoms are marked (s) and the layer's (l), and z is from the slab's highest atom under the layer alone. Atoms count as bonded within 1.22 times the sum of their covalent radii plus 0.1 Å, and hollows of different stacking aren't told apart. Wavenumbers are with the slab held still, so by the reduced mass the stretch of a bond to one of its atoms is too low, by up to about half where that atom is much the lighter. The layer is held still too, so the stretch of a heavy atom's bond to one of its light atoms can be several times too low. The layer's copies are spectators, and whatever the equation names is added to them. Every structure has that same count, which stay whole on the slab but are arranged anew, and its energy is taken against the layer alone, as its own search arranged it, which needn't be the lowest way. What is added can squeeze the spectators into the rest of a small cell, which can cost more than on a wide face at this coverage. Only a metal atom that is added, bare or in a complex, may bond to spectators, and not if one of its ligands is their like. Any other bond to one counts as another species, and so as another step. Whether such a layer would form, or last at a process's temperature, isn't tested here. Each reactant and product is at its lowest found, in a cell of its own with the whole layer. But SiH3N(CH3)2* was sought by landing the free molecule, so a lower form may lie behind a barrier. A path may pass through such a form, and the values still count from the given one.", "the_layer_alone_in_rev-vdW-DF2": {"copies_by_their_bonds": {"P to 1 Co": 5}}, "search": "The learned potential PET-MAD began 18 scans and 40 guesses with the bonds half made, tried tops in 64 further arrangements of the spectators, and refined the lowest. DFT tried 2 of its lowest paths, and a lower one may exist. Moves between sites, of the spectators too, are taken to be faster than the step.", "known_errors": ["Against 15 barriers of small molecules on Ru, Rh, Ir and NiAl, derived from measurements (three are those of functionals that match molecular beams, one of them RPBE), the mean absolute error was 0.41 eV (46% of the mean size) in rev-vdW-DF2, 0.50 (55%) in r²SCAN+rVV10, 0.35 (39%) in optB88-vdW and 0.16 (18%) in RPBE. On average rev-vdW-DF2 put the 7 from the gas 0.56 eV (77%) too low, the 5 splittings on the surface 0.29 eV (31%) too low and the 3 recombinations 0.28 eV (22%) too high. In rev-vdW-DF2, 29 differences between them of over 0.2 eV (0.87 on average) were 58% off, and 86% had the right sign. So rev-vdW-DF2 missed our pass mark (0.2 eV and 25%, with differences under 50% off and 85% right in sign). RPBE met it. Trends between faces are barely tested. No measured case had a halogen, a precursor or a large ligand, or was on Mo or a silicide.", "That check is of clean faces. Among spectators only two values were checked, water's binding among O on Ru and CO's barrier to burning among O on Rh (with 0.44 of a layer, against the measured 0.5), and the mean absolute error was 0.18 eV (20% of the mean size) in rev-vdW-DF2, 0.33 (37%) in r²SCAN+rVV10, 0.18 (21%) in optB88-vdW and 0.27 (30%) in RPBE. These are too few for a pass.", "A lower arrangement may exist. A fragment that is no step's reactant has seldom had such a start.", "Of 161 random states and tops on covered faces, a search twice as long from another seed found one lower by over 0.1 eV for 29 (18%), by 1.12 eV at most, and only a higher one for 25. It found one for 1 of the 2 that had none.", "In 14 random cases with no spin in the narrower cells, VASP's r²SCAN+rVV10 gave the saddles' heights over their two ends within 0.008 eV of this program's on average (1.0% of their mean size), and 0.04 eV at worst."], "outcome": "The top is a saddle that was converged on DFT's forces, with a negative curvature along its mode. DFT relaxations from its two sides gave the structures before and after it. Those could stop at 0.05 eV/Å, so either may be a shelf and no true minimum.", "top_above_the_reactants_eV": {"covered": {"r²SCAN+rVV10": 0.08, "optB88-vdW": 0.27, "RPBE": 0.28}, "clean": {"rev-vdW-DF2": 0.07, "r²SCAN+rVV10": 0.09, "optB88-vdW": 0.09, "RPBE": 0.08}}, "top_above_the_free_molecule_eV": {"covered": {"r²SCAN+rVV10": -1.32, "optB88-vdW": -1.04, "RPBE": 0.34, "signs": "differ, but only by RPBE's"}, "clean": {"rev-vdW-DF2": -1.98, "r²SCAN+rVV10": -2.25, "optB88-vdW": -1.88, "RPBE": -0.73}}, "rise_of_the_top_from_the_clean_face_eV": {"r²SCAN+rVV10": 0.94, "optB88-vdW": 0.84, "RPBE": 1.07, "signs": "agree"}, "entrance": "PET-MAD pressed the molecule through the layer onto the slab and lifted it off in several ways, and DFT relaxed only the highest point of the lowest one or two, with the height of its centre held and springs that keep its bonds from stretching far, which can raise it. A point whose layer then moved by over 0.8 Å is passed over, so the easiest way in may be lower. It lay 3.8 Å from the slab, and at -0.32 eV against the free molecule in rev-vdW-DF2. So no clear barrier over the gas was seen, but the potential may hide one further in. The layer moved by up to 0.3 Å in that relaxation, so a point further in may lie higher.", "rates": {"about": "By transition-state theory, at kT/h over the highest in free energy of the top and the two sides, with no tunnelling, diffusion or count of equivalent paths. Where two fragments meet, a constant is per site, and is to be multiplied by both coverages. The adsorbate's atoms vibrate harmonically on a rigid slab, with imaginary modes and those under 50 cm⁻¹ raised to that, which understates the entropy of what is loosely bound. They leave out the layer's own vibrations and the entropy of its arrangements. The products apart have no energy here, so no rise to them is counted.", "°C": [200, 300, 400], "forward": {"rev-vdW-DF2_zero_point_change_to_the_top_eV": -0.05, "rev-vdW-DF2_prefactor_over_the_top_at_300_°C_per_s": "7.1e+11", "log10_rate_constant_per_s": {"rev-vdW-DF2": [10.7, 10.9, 11.0], "r²SCAN+rVV10": [11.4, 11.5, 11.6], "optB88-vdW": [9.5, 9.9, 10.2], "RPBE": [9.4, 9.8, 10.1], "range": [2.0, 1.7, 1.5], "range_without_RPBE": [1.9, 1.6, 1.4]}}, "from_the_gas": {"about": "Of an ideal gas that is trapped at every collision, and then either leaves or takes this step, on 15 sites a nm². It assumes a free way to where the path begins, which may be a ready hole in the layer, so the real chance may be orders of magnitude lower.", "collisions_per_site_and_s_at_10_Pa": [9300.0, 8500.0, 7800.0], "log10_chance_per_collision_if_the_way_in_is_free": {"rev-vdW-DF2": [0.0, 0.0, 0.0], "r²SCAN+rVV10": [0.0, 0.0, 0.0], "optB88-vdW": [0.0, 0.0, 0.0], "RPBE": [-9.9, -9.1, -8.5], "range": [9.9, 9.1, 8.5], "range_without_RPBE": [0.0, 0.0, 0.0]}}}, "in_rev-vdW-DF2": {"apart": {"SiH3N(CH3)2*": "Si to 1 Co; H to 1 Co", "H*": "H to 1 Co"}, "along_the_path": {"before": {"eV_against_the_top_on_the_structures_mesh": -0.01, "parting_Si10–H12_Å": 1.77, "bonded": "Si to 1 Co and 1 Si; H to 1 Co; H to 1 Si"}, "top": {"eV_against_the_top_on_the_structures_mesh": 0.0, "parting_Si10–H12_Å": 2.0, "bonded": "Si to 1 Co and 1 Si; H to 1 Co; H to 1 Si"}, "after": {"eV_against_the_top_on_the_structures_mesh": -0.19, "parting_Si10–H12_Å": 2.92, "bonded": "Si to 1 Co and 1 Si; H to 1 Co; H to 1 Si"}}, "at_the_top": {"bonds_to_the_slab_Å": {"Si10–Co(s)": [2.17], "Si10–Si(s)": [2.84], "H11–Co(s)": [1.52], "H12–Si(s)": [1.6]}, "own_bonds_Å": {"C1–N5": 1.46, "N5–C6": 1.46, "N5–Si10": 1.7, "Si10–H11": 1.85, "Si10–H13": 1.49}, "bader_charge_e": -0.01, "bader_charges_e": {"C1": 0.34, "N5": -1.45, "C6": 0.36, "Si10": 2.08}, "work_function_eV": {"the_layer_alone": 5.52, "with_it": 4.84}, "wavenumbers_cm-1": "80i 63 95 142 146 196 223 267 353 365 385 420 538 605 685 696 732 884 991 1047 1081 1130 1161 1278 1400 1426 1430 1441 1444 1468 1549 1882 2178 2915 2920 2959 2967 3056 3097", "to_the_nearest_spectators_Å": ["H7–F(l) 2.34", "H7–F(l) 2.43", "H13–P(l) 2.68"], "structure_Å": "C1 0.00 0.00 4.66; H2 -0.30 -0.99 4.29; H3 -0.83 0.43 5.25; H4 0.87 -0.13 5.33; N5 0.37 0.89 3.56; C6 0.86 2.17 4.02; H7 1.09 2.83 3.18; H8 0.09 2.67 4.64; H9 1.77 2.04 4.63; Si10 0.05 0.45 1.94; H11 1.37 1.55 1.26; H12 -1.62 1.49 1.60; H13 -0.50 -0.92 2.11; Si(s) -1.46 1.96 0.07; Co(s) 0.82 0.95 -0.02; F(l) -0.67 4.24 2.56; F(l) 2.66 4.66 2.87; P(l) -2.77 -2.34 2.08"}}, "doubts": ["Some of these results are doubtful; see the notes after them."], "notes_on_the_results": {"doubts": ["In rev-vdW-DF2 2 of 6 starts of SiH3N(CH3)2* didn't stay as they were. The lowest of those became SiH2N(CH3)2* + H*, 0.09 eV below the given state, which may be short-lived.", "In rev-vdW-DF2 2 of 5 starts of SiH3N(CH3)2* on the clean face didn't stay as they were. The lowest of those became SiH2N(CH3)2* + H*, 0.10 eV below the given state, which may be short-lived.", "On PET-MAD 37 of 112 starts of SiH3N(CH3)2* on the clean face broke up, so it may split as it lands. Its state is only the lowest that stayed whole."]}, "run_times": ["a search for a fragment's layers with the learned potential PET-MAD (132 atoms): 3,594 s on 16 vCPUs (AMD EPYC).", "anneals by molecular dynamics, and relaxations with a learned potential, and not DFT (116 atoms): 90 s on one shared H100.", "relaxations with a learned potential, and not DFT (116 atoms): 2 s on one shared H100.", "rev-vdW-DF2 relaxation of a slab in our DFT code, 5 runs (116 atoms): 132 to 383 s each on 16 vCPUs (AMD EPYC, Intel Xeon).", "rev-vdW-DF2 single point on a slab in our DFT code, with a search for lower electronic states, 3 runs (116 to 129 atoms): 25 to 928 s each on 16 vCPUs (AMD EPYC, Intel Xeon).", "a search for a fragment's poses with the learned potential PET-MAD (109 atoms): 1,378 s on 16 vCPUs (AMD EPYC).", "a search for a step's saddles with the learned potential PET-MAD, 2 runs (109 to 129 atoms): 1,131 to 1,977 s each on 16 vCPUs (AMD EPYC).", "a search for a fragment's poses among spectators with the learned potential PET-MAD (129 atoms): 2,263 s on 16 vCPUs (Intel Xeon).", "rev-vdW-DF2 search for a saddle and its ends in our DFT code, with the learned potential PET-MAD choosing the steps (129 atoms): 3,468 s on 16 vCPUs (AMD EPYC).", "r²SCAN+rVV10 single point on a slab in our DFT code, with a search for lower electronic states, 2 runs (116 to 129 atoms): 198 to 342 s each on 16 vCPUs (AMD EPYC, Intel Xeon).", "optB88-vdW single point on a slab in our DFT code, with a search for lower electronic states, 2 runs (116 to 129 atoms): 98 to 99 s each on 16 vCPUs (AMD EPYC, Intel Xeon).", "RPBE single point on a slab in our DFT code, with a search for lower electronic states, 2 runs (116 to 129 atoms): 47 to 51 s each on 16 vCPUs (AMD EPYC).", "rev-vdW-DF2 force constants of an adsorbate by finite differences in our DFT code, 3 runs (129 atoms): 380 to 1,429 s each on 16 vCPUs (AMD EPYC, Intel Xeon)."]}